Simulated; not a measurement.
{"formula": "HfCu4Zn4", "space_group": "I4/mmm", "property": "relaxed structure and formation energy", "method": {"name": "r²SCAN", "program": "dft", "known_error": "On alloys and other crystals with few anions or none in our tests, it missed measured formation enthalpies by 0.05 eV per atom and volumes by 1.5% on average. Its competing phases and elements may have used any of our builds. Put on one zero, their energies agreed within 0.13 meV per atom in nine of ten, but about one magnetic run in fifty ended in another state."}, "notes": ["A learned potential took the relaxation's first steps, and DFT finished it. No distortion of lower symmetry was looked for, except any that an order of spins or orbitals brings, so the crystal may be unstable against one.", "The values with spin–orbit coupling rest on a further run, with no atom moved. All the others leave it out.", "The hull is built from a list of measured and predicted phases of these elements, in the same method. Most of those were relaxed by a learned potential and then loosely by DFT, which in a few left the potential's cell as it was.", "In our tests the cohesive energies of 22 transition metals missed by 0.4 eV per atom on average, and a compound carries its elements' errors in proportion.", "The states at the Fermi level are averaged over about 0.1 eV.", "The formation energy is relative to hcp Hf, fcc Cu and hcp Zn.", "Our list of phases has no other structure of this formula, so none was compared."], "structure": {"cell": {"a": 8.399, "c": 3.506}, "sites": [["Hf", "2a", 0, 0, 0], ["Cu", "8h", 0.3268, 0.3268, 0], ["Zn", "8i", 0.3323, 0, 0]], "relaxed_in": "r²SCAN", "before_relaxation": {"source": "a calculated one from the Alexandria database", "space_group": "I4/mmm", "cell": {"a": 8.438, "c": 3.618}, "sites": [["Hf", "2a", 0, 0, 0], ["Cu", "8h", 0.3277, 0.3277, 0], ["Zn", "8i", 0.3314, 0, 0]]}}, "values": {"formation_energy_eV_per_atom": -0.077, "energy_above_hull_meV_per_atom": 93, "cohesive_energy_eV_per_atom": 3.17, "band_gap_eV": 0.0, "states_at_fermi_level_per_eV_per_atom": 0.31, "unenhanced_sommerfeld_coefficient_mJ_per_K2_per_mol_of_atoms": 0.73, "density_g_per_cm3": 9.32, "volume_Å3_per_atom": 13.74, "magnetic_order": "none", "formation_energy_with_spin_orbit_eV_per_atom": -0.078, "band_gap_with_spin_orbit_eV": 0.0, "states_at_fermi_level_with_spin_orbit_per_eV_per_atom": 0.31, "dimensions_of_bonding": 3, "is_polar": false, "nearest_neighbours_Å": {"Cu–Cu": 2.53, "Cu–Zn": 2.64, "Hf–Cu": 2.7}, "neighbours": {"Hf": "8 Cu at 2.70 Å and 4 Zn at 2.79 Å [cuboctahedron]", "Cu": "4 Cu (2 at 2.53 and 2 at 2.91 Å), 6 Zn (4 at 2.64 and 2 at 2.75 Å) and 2 Hf at 2.70 Å [cuboctahedron]", "Zn": "6 Cu (4 at 2.64 and 2 at 2.75 Å), 5 Zn (4 at 2.65 and 1 at 2.82 Å) and 1 Hf at 2.79 Å [cuboctahedron]"}, "shortest_distances_of_other_pairs_Å": {"Hf–Hf": 3.51}, "lowest_mixture_of_other_formulas": [{"formula": "Cu5Zn8", "space_group": "I-43m", "share_of_atoms": 0.396, "formation_energy_eV_per_atom": -0.126, "structure_is_from": "the Materials Project"}, {"formula": "HfCu4Zn", "space_group": "F-43m", "share_of_atoms": 0.344, "formation_energy_eV_per_atom": -0.169, "structure_is_from": "OQMD"}, {"formula": "Hf6Cu7Zn16", "space_group": "Fm-3m", "share_of_atoms": 0.26, "formation_energy_eV_per_atom": -0.238, "structure_is_from": "the Materials Project"}], "energy_above_that_mixture_meV_per_atom": 93}, "notes_on_the_results": {"notes": ["No lower state came from starting with parallel or opposed spins."]}, "run_times": {"relaxation_and_ground_state": ["The learned potential PET-MAD, first guess at the structure, which DFT may not use (9 atoms): 16 s on 4 vCPUs (AMD EPYC).", "r²SCAN single point, 8 runs: from 10 s (9 atoms, 81 k-points, spin-polarised) to 68 s (18 atoms, 160 k-points, spin-polarised, light settings) on 4 vCPUs (Intel Xeon), summing to 3.3 min.", "r²SCAN single point, 2 runs (18 atoms, spin-polarised, light settings): 9 s (160 k-points) and 18 s (180 k-points) on 16 vCPUs (AMD EPYC).", "r²SCAN relaxation (9 atoms, 320 k-points, 6 steps): 34 s on 4 vCPUs (Intel Xeon).", "r²SCAN relaxation (9 atoms, 1,029 k-points, 5 steps): 9 s on 16 vCPUs (AMD EPYC).", "r²SCAN single point with band energies (9 atoms, 375 k-points, bands at 229 k-points): 6 s on 16 vCPUs (AMD EPYC).", "r²SCAN single point with density of states (9 atoms, 192 k-points, 1,536-point k-mesh for the density of states): 22 s on 4 vCPUs (Intel Xeon).", "r²SCAN+SOC single point with density of states (9 atoms, 192 k-points, 1,536-point k-mesh for the density of states): 38 s on 16 vCPUs (Intel Xeon).", "Together these used 39 vCPU-minutes."]}}